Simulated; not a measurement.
{"material": "amorphous Si₅₂C₄₈ at 2.343 g/cm³", "family": "covalent amorphous films", "design": {"base": "Si", "second": "C", "second_percent": 48, "third": null, "third_percent": 0, "fourth": null, "fourth_percent": 0, "packing": 91}, "nominal_atomic_percent": {"C": 48.0, "Si": 52.0}, "method": "One cell of this glass, which learned potentials quenched from the melt and DFT then relaxed. One cell's values scatter about the glass's. Springs hindered gas molecules from forming while it was hot, and where there is Si they also hinder any O from bonding to C or H. The density is an input. So fast a quench leaves far more dangling bonds than a real film has, and the composition may really crystallise or unmix. VASP then calculated the cells in r²SCAN+rVV10 at one k-point, without spin. A cell counts as relaxed if no force is over 0.15 eV/Å. A learned potential proposes how the ions follow a strain or a field, and directions in which it slides are pinned. That can leave one cell's modulus a fifth too high. The moduli are Voigt's averages, an upper bound. Neighbours are counted within 0.4 Å of the sum of their covalent radii but not across four-membered rings, and their means are over the atoms other than hydrogen. The mean bond length averages each kind of bond's median, and leaves out bonds to hydrogen. The formation energy is from the elements' crystals and molecules, whose runs had their own cutoff and k-meshes, with no correction. The electrons' responses are plain r²SCAN's. The spectrum is of independent electrons on a finer mesh, with the empty bands raised by HSE06's shift. The index is at 633 nm, from ε∞ in a finite field, with that spectrum's dispersion. A defect's absorption can pull a cell's index below √ε∞.", "check_against_measurements": {"summary": "Against measurements on deposited films, at their measured densities, this method's mean error, and its root-mean-square error in a change, were: Young's modulus 15% high and 31% (9 cases, and 4 with no value); index 31% high and 76% (10 cases, and 7 with no value); dielectric constant κ 4% low and 23% (13 cases, and 1 with no value). Over amorphous materials of all sorts, they were 1% high and 2% for 50 bond lengths, and 1% high and 13% for 53 coordination numbers. The index did no better than predicting no change. No formation energy or thermal conductivity was compared.", "properties": {"Young's modulus": {"bar": "missed, with an error in a change of 31%, against a bar of 22% and 143% for predicting no change", "least_change_taken_as_resolved": "37%"}, "dielectric constant κ": {"bar": "missed, with an error in a change of 23%, against a bar of 15% and 40% for predicting no change", "least_change_taken_as_resolved": "27%"}, "mean bond length": {"bar": "missed, with an error in a change of 2.7% among films, against a bar of 2% and 22% for predicting no change", "least_change_taken_as_resolved": "4%"}, "mean coordination number": {"bar": "missed, with an error in a change of 13% (15% among films), against a bar of 10% and 69% for predicting no change", "least_change_taken_as_resolved": "17%"}}, "failed": {"refractive index": "an error in a change of 76%, against a bar of 3.5% and 18% for predicting no change"}}, "atoms_in_the_cell": {"C": 48, "Si": 52}, "density_g_per_cm3": 2.343, "youngs_modulus_gpa": 186.472, "mean_coordination": 3.84, "mean_bond_length_angstrom": 1.958, "formation_energy_ev_per_atom": 0.281, "pressure_gpa": -12.333, "bulk_modulus_gpa": 79.463, "shear_modulus_gpa": 84.08, "hse06_gap_between_levels_at_gamma_ev": 0.834, "failures": ["It gave no response to a field. Its ε∞ was very uneven or far too large, as a level in the gap can make it, and is left out."], "structure_from_the_learned_potential": {"cubic_cell_side_angstrom": 11.302, "positions_angstrom": {"C": [[5.969, 7.636, 8.279], [3.795, 8.497, 0.377], [4.243, 4.751, 10.404], [8.525, 3.301, 8.792], [7.355, 5.745, 10.307], [5.639, 1.637, 8.521], [0.332, 3.376, 2.651], [3.028, 5.909, 7.556], [3.838, 10.948, 1.779], [6.738, 5.722, 4.617], [8.025, 7.294, 1.83], [0.911, 1.33, 6.958], [5.153, 7.55, 0.158], [3.059, 3.168, 8.221], [9.711, 3.124, 5.766], [9.366, 0.194, 5.972], [8.648, 6.001, 7.422], [4.198, 7.505, 5.667], [9.965, 7.666, 10.156], [8.787, 4.337, 2.668], [2.045, 8.687, 3.205], [5.795, 10.504, 7.32], [5.084, 8.108, 2.939], [0.189, 7.371, 7.361], [0.267, 4.337, 8.163], [11.136, 6.472, 1.869], [11.296, 10.212, 8.563], [5.486, 10.205, 10.014], [1.5, 6.533, 10.248], [11.091, 1.765, 9.691], [10.485, 8.669, 4.419], [5.832, 4.625, 7.602], [4.056, 4.296, 4.719], [8.818, 9.004, 7.41], [3.786, 1.212, 5.725], [3.487, 2.823, 1.757], [1.789, 9.766, 5.9], [6.698, 2.386, 6.061], [7.332, 8.312, 5.371], [2.955, 5.84, 1.847], [2.859, 0.256, 8.518], [5.684, 5.186, 1.838], [9.78, 6.157, 4.657], [2.959, 8.697, 8.519], [1.766, 3.682, 11.074], [1.616, 6.59, 4.767], [8.378, 0.226, 9.024], [10.314, 4.611, 11.063]], "Si": [[11.26, 9.181, 10.145], [6.421, 8.498, 1.64], [8.391, 1.792, 5.81], [3.139, 5.832, 5.62], [5.845, 4.299, 5.596], [9.489, 10.607, 7.926], [5.679, 5.55, 11.241], [9.692, 4.258, 7.495], [2.639, 8.305, 4.974], [6.936, 5.99, 8.34], [4.09, 7.483, 7.587], [6.187, 8.403, 10.052], [3.842, 1.764, 8.982], [9.719, 7.49, 8.12], [6.858, 8.924, 7.104], [6.548, 0.05, 8.891], [9.017, 9.414, 5.514], [8.167, 6.534, 5.586], [4.061, 4.629, 8.437], [4.113, 4.376, 2.669], [3.528, 9.193, 2.266], [3.554, 2.979, 11.0], [11.248, 7.072, 5.444], [8.21, 7.419, 11.031], [2.61, 5.371, 11.211], [10.373, 4.498, 1.77], [9.349, 1.669, 9.335], [4.106, 10.193, 8.634], [1.191, 9.03, 7.551], [9.793, 7.291, 3.009], [2.324, 8.27, 10.304], [5.398, 0.985, 6.59], [0.742, 9.786, 4.185], [1.549, 6.796, 2.809], [1.04, 2.019, 3.769], [1.239, 6.018, 8.288], [2.96, 2.799, 5.275], [9.608, 4.334, 4.284], [7.334, 5.492, 2.709], [10.911, 1.418, 5.649], [3.158, 1.125, 2.511], [2.448, 0.255, 6.556], [5.756, 7.529, 4.604], [11.076, 6.431, 11.162], [8.662, 4.45, 10.256], [0.853, 0.586, 8.705], [6.73, 3.006, 7.961], [4.6, 6.743, 1.821], [1.534, 3.111, 7.279], [0.252, 3.516, 9.992], [4.828, 10.174, 0.441], [1.682, 3.285, 1.52]]}}, "structure_relaxed_by_dft": {"cubic_cell_side_angstrom": 11.302, "positions_angstrom": {"C": [[5.976, 7.638, 8.274], [3.817, 8.48, 0.391], [4.237, 4.725, 10.379], [8.52, 3.279, 8.77], [7.326, 5.716, 10.309], [5.645, 1.623, 8.483], [0.34, 3.406, 2.63], [3.024, 5.911, 7.55], [3.857, 10.941, 1.808], [6.748, 5.761, 4.623], [8.019, 7.298, 1.816], [0.873, 1.303, 6.92], [5.163, 7.526, 0.139], [3.071, 3.148, 8.162], [9.699, 3.165, 5.751], [9.269, 0.276, 5.532], [8.653, 5.983, 7.415], [4.215, 7.512, 5.669], [9.942, 7.593, 10.137], [8.782, 4.345, 2.679], [2.052, 8.678, 3.212], [5.787, 10.507, 7.298], [5.099, 8.111, 2.945], [0.198, 7.372, 7.379], [0.268, 4.33, 8.151], [11.13, 6.47, 1.854], [0.08, 10.167, 8.683], [5.474, 10.189, 10.008], [1.504, 6.495, 10.235], [11.1, 1.754, 9.679], [10.5, 8.714, 4.445], [5.82, 4.632, 7.582], [4.054, 4.32, 4.698], [8.826, 9.013, 7.464], [3.772, 1.199, 5.615], [3.493, 2.793, 1.76], [1.787, 9.765, 5.908], [6.669, 2.439, 6.005], [7.384, 8.348, 5.383], [2.948, 5.832, 1.834], [2.857, 0.255, 8.476], [5.674, 5.19, 1.837], [9.785, 6.189, 4.661], [2.958, 8.684, 8.527], [1.766, 3.638, 11.072], [1.62, 6.595, 4.774], [8.384, 0.196, 9.128], [10.305, 4.584, 11.048]], "Si": [[11.233, 9.391, 10.571], [6.428, 8.48, 1.608], [8.346, 1.819, 5.612], [3.151, 5.838, 5.619], [5.842, 4.314, 5.574], [9.539, 10.301, 8.493], [5.648, 5.549, 11.229], [9.7, 4.237, 7.457], [2.641, 8.303, 4.991], [6.926, 5.979, 8.323], [4.077, 7.482, 7.585], [6.182, 8.388, 10.044], [3.842, 1.754, 8.935], [9.744, 7.445, 8.161], [6.875, 8.928, 7.108], [6.534, 0.026, 8.881], [9.055, 9.557, 5.532], [8.186, 6.569, 5.594], [4.055, 4.62, 8.416], [4.116, 4.378, 2.652], [3.558, 9.169, 2.289], [3.552, 2.947, 10.988], [11.25, 7.105, 5.456], [8.228, 7.386, 11.03], [2.612, 5.349, 11.185], [10.361, 4.515, 1.754], [9.368, 1.663, 9.327], [4.094, 10.18, 8.617], [1.186, 9.027, 7.603], [9.794, 7.321, 3.002], [2.29, 8.286, 10.334], [5.393, 1.012, 6.554], [0.762, 9.791, 4.176], [1.545, 6.794, 2.8], [1.02, 2.051, 3.775], [1.245, 6.009, 8.292], [2.93, 2.842, 5.263], [9.592, 4.368, 4.296], [7.334, 5.52, 2.704], [10.837, 1.403, 5.6], [3.234, 1.109, 2.634], [2.436, 0.246, 6.517], [5.785, 7.55, 4.606], [11.068, 6.426, 11.128], [8.662, 4.466, 10.217], [0.85, 0.571, 8.686], [6.72, 3.007, 7.901], [4.587, 6.757, 1.817], [1.52, 3.101, 7.246], [0.249, 3.506, 9.976], [4.861, 10.164, 0.466], [1.709, 3.307, 1.524]]}}, "run_times": ["melt and quenches on learned NEPs in LAMMPS, and an anneal on PET-MAD-S 1.6, 6 runs (100 atoms): 2,291 to 4,626 s each on 4 vCPUs (AMD EPYC, Intel Xeon).", "r²SCAN+rVV10 relaxation in VASP, 6 runs (100 atoms): 429 to 1,365 s each on 16 vCPUs (AMD EPYC).", "r²SCAN response to a field in VASP, 3 runs (100 atoms): 940 to 1,481 s each on 16 vCPUs (AMD EPYC, Intel Xeon).", "a step, with no result: 10,833 s on 16 vCPUs (AMD EPYC).", "r²SCAN+rVV10 elastic constants in VASP, 6 runs (100 atoms): 565 to 2,413 s each on 16 vCPUs (AMD EPYC, Intel Xeon).", "HSE06 levels in VASP, 4 runs (100 atoms): 91 to 1,479 s each on 16 vCPUs (AMD EPYC, Intel Xeon).", "r²SCAN optical spectrum in VASP, 4 runs (100 atoms): 304 to 652 s each on 16 vCPUs (AMD EPYC).", "r²SCAN+rVV10 force constants in VASP, 2 runs (100 atoms): 458 to 552 s each on 16 vCPUs (Intel Xeon).", "r²SCAN response to a field in VASP, with no result: 96 s on 16 vCPUs (AMD EPYC)."]}